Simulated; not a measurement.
{"formula": "K2SeBr6", "space_group": "Fm-3m", "property": "infrared spectrum", "method": {"name": "r²SCAN+rVV10, from the harmonic vibrations at Γ and the Born charges, with the response to a field in r²SCAN", "program": "dft", "known_error": "In our tests of r²SCAN on 200 measured infrared and Raman lines of 41 crystals, half of the frequencies were within 1.6% and nine in ten within 7%, soft ones worst, but no intensity was compared with a measurement."}, "notes": ["By symmetry, the optical modes are A1g + Eg + 2T2g, seen in Raman spectra alone; 3T1u, seen in infrared spectra alone; and T1g + T2u, seen in neither.", "Only a few kinds of bond are examined in naming a mode's motion, so it may also stretch others.", "The lines are at their harmonic, transverse frequencies, and a negative one is imaginary. Stability away from Γ wasn't calculated. Intensities are areas, averaged over directions and for a mole of the formula as it's written. A relative one has the largest as 100, and is null where symmetry forbids the line. Only the main shares of the kinetic energy are given.", "The remaining notes are on the crystal's structure and ground state.", "A real form can lie above another if it is made at high pressure or temperature. DFT can also misrank two forms, as r²SCAN puts rutile above anatase, and hcp Co above bcc.", "The gap of a halide in r²SCAN+rVV10 is typically 25 to 35% too narrow, by our tests."], "caution": "Some of these results are doubtful; see the notes after them.", "values": {"infrared_active_lines": 3, "strongest_line_cm-1": null, "as_calculated_for_the_unstable_structure": {"strongest_line_cm-1": 224, "its_intensity_km_per_mol": 1117, "total_intensity_km_per_mol": 1411, "highest_polar_longitudinal_frequency_cm-1": 257, "lines": [{"frequency_cm-1": -29, "symmetry": "T1g", "relative_intensity": null, "raman_active": false, "kinetic_energy": "Br 100%", "motion": "turns SeBr₆ groups"}, {"frequency_cm-1": 58, "symmetry": "T1u", "relative_intensity": 25, "raman_active": false, "kinetic_energy": "K 87%"}, {"frequency_cm-1": 61, "symmetry": "T2g", "relative_intensity": null, "raman_active": true, "kinetic_energy": "K 99%"}, {"frequency_cm-1": 67, "symmetry": "T2u", "relative_intensity": null, "raman_active": false, "kinetic_energy": "Br 100%", "motion": "bends SeBr₆ groups"}, {"frequency_cm-1": 101, "symmetry": "T2g", "relative_intensity": null, "raman_active": true, "kinetic_energy": "Br 99%", "motion": "bends SeBr₆ groups"}, {"frequency_cm-1": 107, "symmetry": "T1u", "relative_intensity": 1, "raman_active": false, "kinetic_energy": "Br 91%", "motion": "bends SeBr₆ groups"}, {"frequency_cm-1": 155, "symmetry": "Eg", "relative_intensity": null, "raman_active": true, "kinetic_energy": "Br 100%", "motion": "stretches Se–Br antisymmetrically"}, {"frequency_cm-1": 185, "symmetry": "A1g", "relative_intensity": null, "raman_active": true, "kinetic_energy": "Br 100%", "motion": "stretches Se–Br symmetrically"}, {"frequency_cm-1": 224, "symmetry": "T1u", "relative_intensity": 100, "raman_active": false, "kinetic_energy": "Se 77%, Br 23%", "motion": "stretches Se–Br antisymmetrically"}]}}, "structure": {"cell": {"a": 10.357}, "sites": [["K", "8c", 0.25, 0.25, 0.25], ["Se", "4a", 0, 0, 0], ["Br", "24e", 0.2482, 0, 0]], "relaxed_in": "r²SCAN+rVV10", "starting_structure": "a measured one from the Crystallography Open Database"}, "ground_state": {"method": "r²SCAN+rVV10", "program": "dft", "energy_above_hull_meV_per_atom": 8, "magnetic_order": "none"}, "notes_on_the_results": {"notes": ["No line or strength counts as a value, since the structure is unstable.", "The Born charges, as means over directions and each element's atoms, are 1.26 for K, 4.22 for Se and −1.13 for Br. A line's dipole needn't follow from the mean Born charges, since their principal values run from −2.58 to −0.40 for Br. A flat surface's strongest phonon polariton, at which the permittivity is −1, lies at 251 cm⁻¹.", "An imaginary frequency means that in r²SCAN+rVV10 the crystal would distort along that vibration. Moving the atoms along the vibration at 29i cm⁻¹ would lower the space group to I4/m, R-3 or C2/m, or further, depending on how its components are combined.", "The remaining notes are on the crystal's structure and ground state.", "The crystal lies 8 meV per atom above another structure of this formula, one built by analogy with a form of K₂TeBr₆, in space group P2_1/c."]}, "run_times": {"this_property": ["r²SCAN+rVV10 finite-difference Γ-point phonons with their ground state (9 atoms, 4×4×4 k-mesh): 17 s on 16 vCPUs (Intel Xeon).", "r²SCAN DFPT permittivity and Born charges with their ground state (9 atoms, 4×4×4 k-mesh, further k-points of its own for the field's response): 17 s on 4 vCPUs (AMD EPYC).", "Together these used 5.7 vCPU-minutes."]}}